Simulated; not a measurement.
{"formula": "Mg13Ir3", "space_group": "R-3c", "property": "relaxed structure and formation energy", "method": {"name": "r²SCAN", "program": "dft", "known_error": "On alloys and other crystals with few anions or none in our tests, it missed measured formation enthalpies by 0.05 eV per atom and volumes by 1.5% on average. Its competing phases and elements may have used one too. Put on one zero, their energies agreed within 0.13 meV per atom in nine of ten, but about one magnetic run in fifty ended in another state."}, "notes": ["A learned potential took the relaxation's first steps, and DFT finished it. No distortion of lower symmetry was looked for, except any that an order of spins or orbitals brings, so the crystal may be unstable against one.", "The values with spin–orbit coupling rest on a further run, with no atom moved. All the others leave it out.", "The hull is built from a list of measured and predicted phases of these elements, in the same method. Most of those were relaxed by a learned potential and then loosely by DFT, which in a few left the potential's cell as it was.", "In our tests the cohesive energies of 22 transition metals missed by 0.4 eV per atom on average, and a compound carries its elements' errors in proportion.", "The states at the Fermi level are averaged over about 0.1 eV.", "A label such as Mg1 counts that element's sites, in the structure's order.", "The formation energy is relative to hcp Mg and fcc Ir.", "Our list of phases has no other structure of this formula, so none was compared."], "values": {"formation_energy_eV_per_atom": -0.262, "energy_above_hull_meV_per_atom": 17, "cohesive_energy_eV_per_atom": 2.99, "band_gap_eV": 0.0, "states_at_fermi_level_per_eV_per_atom": 0.52, "unenhanced_sommerfeld_coefficient_mJ_per_K2_per_mol_of_atoms": 1.22, "density_g_per_cm3": 4.77, "volume_Å3_per_atom": 19.44, "magnetic_order": "none", "formation_energy_with_spin_orbit_eV_per_atom": -0.255, "band_gap_with_spin_orbit_eV": 0.0, "states_at_fermi_level_with_spin_orbit_per_eV_per_atom": 0.51, "dimensions_of_bonding": 3, "is_polar": false, "nearest_neighbours_Å": {"Mg–Ir": 2.69}, "neighbours": {"Mg1": "3 Ir at 2.75 Å and 6 Mg at 2.97 Å", "Mg2": "2 Ir at 2.71 Å and 10 Mg at 2.98 to 3.19 Å", "Mg3": "2 Ir at 2.74 Å and 8 Mg (4 at 2.98, 2 at 2.99 and 2 at 3.07 Å)", "Mg4": "2 Ir at 2.69 and 2.82 Å and 8 Mg at 2.91 to 3.19 Å", "Ir": "9 Mg at 2.69 to 2.82 Å"}, "lowest_mixture_of_other_formulas": [{"formula": "Mg11Ir2", "space_group": "I-43m", "share_of_atoms": 0.65, "formation_energy_eV_per_atom": -0.241, "structure_is_by_analogy": true}, {"formula": "Mg3Ir", "space_group": "P6_3cm", "share_of_atoms": 0.35, "formation_energy_eV_per_atom": -0.35, "structure_is_from": "the Materials Project"}], "energy_above_that_mixture_meV_per_atom": 17}, "measured": ["Measured at an unlisted temperature: a = 16.070 Å and c = 8.449 Å (Zeitschrift für Naturforschung B 59, 251, 2004; COD 7222584). The relaxed volume is 1.2% smaller. In the measured cell, the relaxed fractional coordinates put every atom within 0.04 Å of its measured place.", "Measured: volume 19.68 Å³/atom (diffraction)."], "structure": {"cell": {"a": 15.983, "c": 8.436}, "sites": [["Mg", "6a", 0, 0, 0.25], ["Mg", "18d", 0.5, 0, 0], ["Mg", "18e", 0.3686, 0, 0.25], ["Mg", "36f", 0.0318, 0.1757, 0.0789], ["Ir", "18e", 0.8279, 0, 0.25]], "relaxed_in": "r²SCAN", "before_relaxation": {"source": "a measured one from the Crystallography Open Database", "space_group": "R-3c", "cell": {"a": 16.07, "c": 8.449}, "sites": [["Mg", "6a", 0, 0, 0.25], ["Mg", "18d", 0.5, 0, 0], ["Mg", "18e", 0.3711, 0, 0.25], ["Mg", "36f", 0.0319, 0.1745, 0.0781], ["Ir", "18e", 0.8266, 0, 0.25]]}}, "notes_on_the_results": {"notes": ["The relaxed crystal is itself among the listed phases, one from the Materials Project, and the Materials Project or the COD lists a sample in its space group.", "No lower state came from starting with parallel or opposed spins."]}, "run_times": {"relaxation_and_ground_state": ["The learned potential PET-MAD, first guess at the structure, which DFT may not use (32 atoms): 9 s on 4 vCPUs (Intel Xeon).", "r²SCAN single point, 11 runs: from 11 s (32 atoms, 80 k-points, light settings) to 79 s (64 atoms, 40 k-points, spin-polarised, light settings) on 16 vCPUs (AMD EPYC), summing to 6.2 min.", "r²SCAN relaxation (32 atoms, 80 k-points, 5 steps): 15 s on 16 vCPUs (AMD EPYC).", "r²SCAN single point with band energies (32 atoms, 80 k-points, bands at 66 k-points): 32 s on 16 vCPUs (AMD EPYC).", "r²SCAN single point with density of states (32 atoms, 32 k-points, 256-point k-mesh for the density of states): 17 s on 16 vCPUs (AMD EPYC).", "r²SCAN+SOC single point with density of states (32 atoms, 32 k-points, 256-point k-mesh for the density of states): 62 s on 16 vCPUs (AMD EPYC).", "Together these used 2.2 vCPU-hours."]}}